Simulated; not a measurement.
{"formula": "La4B4Br5", "space_group": "C2/m", "property": "surface energy and work function", "of": {"face": "(0 0 1)", "termination": "half a plane of Br, with Br at 1.59 Å and La at 2.08 Å beneath it as cut"}, "method": {"name": "r²SCAN+rVV10 on a slab", "program": "dft", "known_error": "In our r²SCAN tests, work functions were 0.2 eV too low on average and up to 0.7 (37 faces of 16 crystals), and five elements' mean surface energies within 21% of measurement; compounds' are untested."}, "notes": ["The surface stress is rough: in our test on one face of a metal, it went from 0.8 to 1.9 N/m with the mesh and the thickness.", "The cut leaves half of one plane on each side, and a face that ends in a whole plane can have very different values.", "The cut breaks 5.1 La–Br (3.24 Å) bonds per nm², for the two new faces together.", "The slab is bare and stoichiometric. A learned potential (PET-OMat) chose its cut and starting positions, from which r²SCAN+rVV10 relaxed it, with its middle held. A reconstruction may have been missed, and no other thickness was tried."], "caution": "Some of these results are doubtful; see the notes after them.", "structure": {"cell": {"a": 18.247, "b": 4.296, "c": 19.122, "beta": 117.77}, "sites": [["La", "4i", 0.1157, 0, 0.3014], ["La", "4i", 0.1581, 0, 0.583], ["La", "4i", 0.3411, 0, 0.2248], ["La", "4i", 0.3722, 0, 0.8768], ["B", "4i", 0.1918, 0, 0.2136], ["B", "4i", 0.2734, 0, 0.3256], ["B", "8j", 0.233, 0.3154, 0.2702], ["Br", "2a", 0, 0, 0], ["Br", "2d", 0, 0.5, 0.5], ["Br", "4i", 0.0401, 0, 0.6666], ["Br", "4i", 0.22, 0, 0.9061], ["Br", "4i", 0.3332, 0, 0.5666], ["Br", "4i", 0.4955, 0, 0.1832]], "relaxed_in": "r²SCAN+rVV10", "starting_structure": "a measured one from the Crystallography Open Database", "slab": {"atoms": 52, "thickness_A": 16.9, "surface_cell": {"a": 8.59, "b": 9.37, "gamma": 76.8}}}, "values": {"surface_energy_J_per_m2": 0.27, "work_function_eV": 3.67, "tensile_surface_stress_averaged_over_directions_N_per_m": -0.1, "outer_atoms_move_out_from_slab_middle_A": {"Br": 0.07}}, "ground_state": {"method": "r²SCAN+rVV10", "program": "dft", "energy_above_hull_meV_per_atom": 0, "magnetic_order": "none"}, "notes_on_the_results": {"notes": ["The atoms of so soft a crystal can stay where the learned potential left them, with forces under the limit, so the outer atoms' moves are unsure.", "Another cut of this face gives 0.3 J/m²."]}, "run_times": {"this_property": ["The learned potential PET-OMat, first guess at the structure, which DFT may not use (26 atoms): 13 s on 4 vCPUs (Intel Xeon).", "The learned potential PET-OMat, screening and relaxations of candidate slabs, 3 runs (at most 112 atoms): from 99 s (1 face) to 6.0 min (14 faces) on 16 vCPUs, summing to 10 min.", "r²SCAN+rVV10 relaxation in a fixed cell, 4 runs (52 atoms, cell with vacuum, 5 steps): from 78 s (18 k-points) to 4.0 min (27 k-points) on 16 vCPUs (Intel Xeon), summing to 8.8 min.", "r²SCAN+rVV10 single point, 7 runs: from 33 s (52 atoms, 39 k-points, cell with vacuum) to 3.8 min (52 atoms, 52 k-points, cell with vacuum) on 16 vCPUs, summing to 15 min.", "r²SCAN+rVV10 single point with band energies, 2 runs (52 atoms, 42 k-points, bands at 17 k-points, cell with vacuum): 76 to 78 s each on 16 vCPUs (AMD EPYC).", "Together these used 9.7 vCPU-hours.", "These runs were for 4 cuts of its faces together."]}}